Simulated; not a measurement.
{"formula": "WCo5Al4", "space_group": "P4/mmm", "property": "magnetocrystalline anisotropy and orbital moments", "method": {"name": "r²SCAN with spin–orbit coupling, in the projected form, by second variation, summed by tetrahedra", "program": "dft", "known_error": "On 20 ferromagnetic metals in our tests, given their measured structures and orders, it had the measured easy direction for 16 and the anisotropy constant within a factor of two for 10, but another order can reverse its sign. r²SCAN has no unique form for spins that can tilt. On 60 random magnets with small cells, in the DFT code but with smearing, older PAW data and coarser k-meshes, the spin–orbit part in its multicollinear form, which we trust less, differed from the projected form's by a median of 21%, and had the other sign for 6. In the projected form, second variation came within 10% of self-consistent runs for 56 of the 58 of those that had both."}, "notes": ["With so heavy an element, second variation can be a third off a self-consistent result.", "The anisotropy is for 0 K, and includes the dipolar energy. We haven't tested the orbital moments against measurements.", "The remaining notes are on the crystal's structure and ground state.", "r²SCAN puts the magnetic metals Cr, Fe and Co too low in energy beside many of their compounds, so one that has been made can seem unstable, most of all where that element is among its competing phases.", "r²SCAN can give a metal moments that are too large, or that the real one lacks, and can choose the wrong order."], "structure": {"cell": {"a": 2.795, "c": 15.094}, "sites": [["W", "1a", 0, 0, 0], ["Co", "1d", 0.5, 0.5, 0.5], ["Co", "2h", 0.5, 0.5, 0.113], ["Co", "2h", 0.5, 0.5, 0.3087], ["Al", "2g", 0, 0, 0.2131], ["Al", "2g", 0, 0, 0.4043]], "relaxed_in": "r²SCAN", "starting_structure": "a calculated one from the Alexandria database"}, "values": {"anisotropy_constant_MJ_per_m3": 0.53, "anisotropy_energy_meV_per_magnetic_atom": 0.079, "easy_axis": "c", "direction_is_clear_of_the_k_point_error": true, "orbital_moments_μB": {"spins along c": {"Co1": 0.019, "Co2": 0.076, "Co3": 0.019}, "spins along a": {"Co1": 0.025, "Co2": 0.074, "Co3": 0.027}}}, "ground_state": {"method": "r²SCAN", "program": "dft", "energy_above_hull_meV_per_atom": 29, "magnetic_order": "antiferromagnetic"}, "notes_on_the_results": {"notes": ["In the calculated order, spins are opposed in all of the Co1–Co1 pairs at 2.80 Å and in all of the Co2–Co2 pairs at 2.80 Å. An element's sites are numbered as they come in the structure. The real crystal's pattern can be another.", "Spin–orbit coupling is added to the collinear state by second variation. In r²SCAN the spin moments within atomic spheres are Co1 ±0.60, Co2 ±1.30, Co3 ±0.60 μB.", "The easy axis is c. Spins at right angles to it, along a, cost 0.079 meV per magnetic atom more, so K = 0.53 MJ/m³, to within about 0.01 from the k-points and how they are summed.", "In meV per magnetic atom, the energy along a less that along c is made of +0.072 from spin–orbit coupling in second variation with smearing, +0.002 from removing the smearing and +0.005 from the dipolar fields between the atoms (without a sample's shape). Half the change in each element's spin–orbit energy is W +0.076, Co −0.007, Al −0.001. That splits what two elements cause together equally between them, and would add up to the first part if second order were exact.", "Orbital moments are means over a site's atoms, projected on orthogonalised (Löwdin) atomic orbitals, in second variation, and positive where parallel to the atom's spin.", "The dipolar part is summed over the spin density of the run without spin–orbit coupling. It leaves out each atom's field on itself, taking an atom to be all the points that lie nearest to it. With touching spheres as the atoms, it would be +0.004 meV per magnetic atom, in place of +0.005.", "In its projected form, r²SCAN sees the spin density only along the direction that is being tested, so a tilt of the spins away from that direction has no exchange field.", "The finest k-mesh has 1,600 points. The directions' energies are summed on it by tetrahedra, which have no smearing but converge more slowly with the k-mesh. The density, the spin and orbital moments and the elements' shares have a Gaussian smearing of 0.1 eV. The PAW data and the cutoff, of 561 eV, are the defaults of the DFT code."]}, "run_times": {"this_property": ["r²SCAN single point (20 atoms, 200 k-points, spin-polarised): 58 s on 4 vCPUs (Intel Xeon).", "NumPy and SciPy, dipolar sum over the spin density: 18 s on 4 vCPUs (Intel Xeon).", "r²SCAN single point with force-theorem magnetic anisotropy, continued from the converged state, 2 runs (20 atoms, 200 k-points, spin-polarised): 6.0 min and 13 min (1,600-point k-mesh for the non-self-consistent bands) on 4 vCPUs (Intel Xeon).", "Together these used 79 vCPU-minutes."]}}